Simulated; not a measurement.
{"material": "5 layers of BN, stacked as Ab Ca Ab Bc Cb", "series": ["5 layers of BN: the stacking changes"], "method": "Plane-wave PAW DFT in VASP, with static nuclei and a dipole correction, for a free-standing stack. It's relaxed in r²SCAN+rVV10 at 550 eV and 15×15 k-points, and again in each of rev-vdW-DF2, optB86b-vdW and LDA, on that method's own lattice. The lattice is the lone layer's. HSE06-D3(BJ) gives single points on the r²SCAN+rVV10 structures, at 450 eV and 12×12 k-points. Levels are generalised Kohn–Sham ones, on the mesh and the lines of symmetry, or for HSE06 on its mesh and at the main method's edges and valleys. Spin–orbit coupling is left out unless it's named, and starts with spin were tried in r²SCAN+rVV10. Each layer's type of structure is assumed, and it may never have been made in that form. The stacking is chosen, and keeps its threefold symmetry. It needn't be the lowest. The FFT grids are set by hand, so that compared runs share them, and VASP warns wherever one is under its accurate size.", "definitions": "A stacking's letters are its planes' sites from the bottom, with capitals for the anions and a space between layers. Two layers are parallel if the sites run the same way from the first plane of each to its second. The binding energy is against the layers alone on the same lattice, per area of one interface, and a spacing is between the facing planes of atoms. The potential's step is the electrostatic potential in the vacuum above less that below, and so is positive where the dipole points up. An electron's vacuum level is that much higher below than above. The polarisation is the dipole per area, which is ε₀ times the step. The moved electrons are those that cross the middle of a gap as the layers are put together.", "known_errors": ["Against measurements, r²SCAN+rVV10's mean absolute error, as a share of their mean, is 16% for the steps of BN's and four dichalcogenides' parallel stacks of 2 to 6 layers (chiefly Wang et al., arXiv:2108.07659, and Cao et al., arXiv:2407.20303; 14 values, mostly too low; 18% in changes between like cases, with 13 of 16 the right way; mark met); 0.3% for hexagonal layers' lattice constants, against their bulk crystals' (11 values, mostly too high; 2.2% in changes between like cases, with 53 of 53 the right way; mark met); 1.6% for the distances between layers' middles, against their bulk crystals' (13 values, mostly too high; 3.4% in changes between like cases, with 67 of 67 the right way; mark met). The marks are our own, and were set beforehand.", "r²SCAN+rVV10's steps are 10% off measured ones in bilayers and 20% in thicker stacks, for BN and dichalcogenides. It puts MoS₂'s above those of WS₂, MoSe₂ and WSe₂, where the one study of all four puts it lowest.", "The LDA has no long-range dispersion. Its binding energies in an early sample of bilayers differ from r²SCAN+rVV10's by 34% (144 cases, mostly below, and 50% at worst).", "Band edges and gaps weren't checked against measurements. These methods' gaps, HSE06's included, are usually under a free layer's quasiparticle gap."], "layers": [{"layer": "BN", "structure": "a flat honeycomb", "r²SCAN+rVV10": {"own_lattice_constant_A": 2.498, "strain_percent": 0.0, "size_of_its_own_step_V": 0.0}}], "each_layer_against_the_one_below": ["parallel", "parallel", "parallel", "antiparallel"], "lattice_constant_A": {"r²SCAN+rVV10": 2.498, "rev-vdW-DF2": 2.509, "optB86b-vdW": 2.51, "LDA": 2.489}, "binding_energy_meV_per_A2": {"r²SCAN+rVV10": 21.48, "LDA": 10.21}, "spacings_from_the_bottom_A": {"r²SCAN+rVV10": [3.275, 3.262, 3.265, 3.289], "rev-vdW-DF2": [3.269, 3.258, 3.262, 3.289], "optB86b-vdW": [3.255, 3.247, 3.251, 3.275], "LDA": [3.223, 3.229, 3.234, 3.253]}, "potential's_step_mV": {"r²SCAN+rVV10": 128.6, "rev-vdW-DF2": 146.5, "optB86b-vdW": 150.4, "LDA": 146.2, "HSE06-D3(BJ)": 122.1}, "methods_agree_on_its_sign": "yes", "polarisation_pC_per_m": {"r²SCAN+rVV10": 1.139, "rev-vdW-DF2": 1.297, "optB86b-vdW": 1.332, "LDA": 1.294, "HSE06-D3(BJ)": 1.081}, "rise_of_the_mean_potential_at_the_atoms_from_each_layer_to_the_next_mV": {"r²SCAN+rVV10": [-90.4, 122.4, 121.5, -22.4], "rev-vdW-DF2": [-103.0, 137.8, 138.1, -24.3], "rev-vdW-DF2 with spin–orbit coupling": [-102.9, 137.8, 138.1, -24.3], "optB86b-vdW": [-112.5, 141.5, 143.0, -19.2], "LDA": [-126.9, 142.4, 145.5, -12.7], "HSE06": [-87.9, 115.0, 116.1, -18.6]}, "electrons_moved_up_across_each_gap_1e12_per_cm2": {"r²SCAN+rVV10": [2.99, -3.26, -3.22, 0.17]}, "gap_eV": {"r²SCAN+rVV10": 4.703, "rev-vdW-DF2": 4.06, "rev-vdW-DF2 with spin–orbit coupling": 4.06, "optB86b-vdW": 4.067, "LDA": 3.922, "HSE06": 5.444}, "valence_and_conduction_edges_against_the_vacuum_above_eV": {"r²SCAN+rVV10": [-5.89, -1.188], "rev-vdW-DF2": [-5.806, -1.746], "rev-vdW-DF2 with spin–orbit coupling": [-5.805, -1.746], "optB86b-vdW": [-5.765, -1.698], "LDA": [-5.887, -1.965], "HSE06": [-6.432, -0.988]}, "their_places": {"r²SCAN+rVV10": ["0.95 of the way from Γ to K, with 14%, 78%, 7%, 0% and 0% on the layers from the bottom", "M, with 1%, 7%, 23%, 45% and 23% on the layers from the bottom"], "rev-vdW-DF2 with spin–orbit coupling": ["0.98 of the way from Γ to K, with 5%, 93%, 2%, 0% and 0% on the layers from the bottom", "M, with 1%, 6%, 20%, 47% and 27% on the layers from the bottom"], "HSE06": ["0.95 of the way from Γ to K, with 16%, 76%, 8%, 0% and 0% on the layers from the bottom", "M, with 1%, 7%, 23%, 44% and 25% on the layers from the bottom"]}, "r²SCAN+rVV10_structure": {"cell_A": [[2.1632, -1.2489, 0.0], [2.1632, 1.2489, 0.0], [0.0, 0.0, 27.0]], "fractional_positions": {"N": "0.0000 0.0000 0.2577; 0.6667 0.6667 0.3790; 0.0000 0.0000 0.4998; 0.3333 0.3333 0.6208; 0.6667 0.6667 0.7426", "B": "0.3333 0.3333 0.2578; 0.0000 0.0000 0.3791; 0.3333 0.3333 0.4999; 0.6667 0.6667 0.6208; 0.3333 0.3333 0.7425"}}, "run_times": ["r²SCAN+rVV10 relaxation in VASP, 3 runs (2 atoms): 38 to 86 s each on 8 vCPUs (AMD EPYC).", "r²SCAN+rVV10 relaxation in VASP (10 atoms): 460 s on 16 vCPUs (AMD EPYC).", "r²SCAN+rVV10 single point and bands in VASP (10 atoms): 146 s on 32 vCPUs (AMD EPYC).", "rev-vdW-DF2 relaxation in VASP, 3 runs (2 to 10 atoms): 40 to 433 s each on 8 vCPUs (AMD EPYC).", "rev-vdW-DF2 single point and bands in VASP (10 atoms): 358 s on 16 vCPUs (AMD EPYC).", "rev-vdW-DF2 single point and bands with spin–orbit coupling in VASP (10 atoms): 316 s on 32 vCPUs (AMD EPYC).", "optB86b-vdW relaxation in VASP, 3 runs (2 to 10 atoms): 53 to 704 s each on 8 vCPUs (AMD EPYC).", "optB86b-vdW single point and bands in VASP (10 atoms): 336 s on 16 vCPUs (AMD EPYC).", "LDA relaxation in VASP, 3 runs (2 to 10 atoms): 17 to 276 s each on 8 vCPUs (AMD EPYC).", "LDA single point and bands in VASP (10 atoms): 171 s on 16 vCPUs (AMD EPYC).", "r²SCAN+rVV10 single points with spin in VASP (10 atoms): 461 s on 16 vCPUs (AMD EPYC).", "r²SCAN+rVV10 single points of the layers, together and alone, in VASP (10 atoms): 328 s on 16 vCPUs (AMD EPYC).", "HSE06-D3(BJ) single point in VASP (10 atoms): 494 s on 32 vCPUs (AMD EPYC)."]}